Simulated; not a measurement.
{"formula": "Hf4ZnGe", "space_group": "P4/mcc", "property": "electric field gradients and quadrupole couplings", "method": {"name": "r²SCAN", "program": "dft", "known_error": "In our tests on 74 crystals, 83 quadrupole couplings of various elements lay typically 10% from the measured ones, and within 25% four times in five, though small ones can be far off."}, "notes": ["The gradients are for atoms at rest. Vzz is the tensor's principal value of largest size. A coupling is the size of eQVzz/h, for the isotope's tabulated quadrupole moment Q (Stone, IAEA, INDC(NDS)-0833, 2021).", "Spin–orbit coupling is left out, which can move the gradients at and beside Hf. In our tests it moved some heavy elements' by next to nothing, and Bi's in Bi₂Se₃ by over half."], "caution": "Some of these results are doubtful; see the notes after them.", "values": {"sites": {"Hf": {"Vzz_1e21_V_per_m2": -8.9, "asymmetry": 0.96, "isotope": "177Hf", "quadrupole_coupling_size_MHz": 725, "highest_NQR_line_MHz": 140}, "Zn": {"Vzz_1e21_V_per_m2": 6.36, "asymmetry": 0.0, "Vzz_axis": "along c (towards a neighbouring Zn)", "isotope": "67Zn", "quadrupole_coupling_size_MHz": 18.7, "highest_NQR_line_MHz": 5.62}, "Ge": {"Vzz_1e21_V_per_m2": 12.6, "asymmetry": 0.0, "isotope": "73Ge", "quadrupole_coupling_size_MHz": 59.9, "highest_NQR_line_MHz": 9.99}}}, "structure": {"cell": {"a": 6.647, "c": 5.237}, "sites": [["Hf", "8m", 0.154, 0.3469, 0], ["Zn", "2a", 0, 0, 0.25], ["Ge", "2c", 0.5, 0.5, 0.25]], "relaxed_in": "r²SCAN", "starting_structure": "a calculated one from the Alexandria database"}, "ground_state": {"method": "r²SCAN", "program": "dft", "energy_above_hull_meV_per_atom": 41, "magnetic_order": "none"}, "notes_on_the_results": {"notes": ["At Hf and Ge, a coarser mesh of k-points may change the gradient by up to a quarter, or by 0.04 × 10²¹ V/m² where it is small.", "Where the asymmetry is near 1, Vzz's sign and axis say little."]}, "run_times": {"this_property": ["r²SCAN single point with electric field gradients (12 atoms, 784 k-points): 31 s on 16 vCPUs (Intel Xeon).", "r²SCAN single point with electric field gradients (12 atoms, 384 k-points): 71 s on 4 vCPUs (Intel Xeon).", "Together these used 13 vCPU-minutes."]}}